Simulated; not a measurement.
{"step": "H2O* + I* → HI* + OH*", "face": "NiAl(110)", "about": "Part of a network of reactions for the thermal atomic layer deposition of NiAl on itself. The slab was cut from the crystal at rev-vdW-DF2's lattice (a = 2.881 Å), and is 6.2 Å thick, with its lowest 50% of atoms held and Al and Ni outermost. In rev-vdW-DF2 it had the lowest surface energy of 8 endings of 5 low-index faces that aren't polar, each in its smallest cell, at chemical potentials midway between those of the film's equilibria with its two neighbouring solids. In rev-vdW-DF2's tests of this slab with Cl, CO and an adatom, a finer k-mesh than the energies' moved an energy of adsorption by up to 0.02 eV (1.2%), a wider cell (where the site was the same) by 0.01 eV (1.1%), and more held layers by 0.04 eV (2.9%), where the percentages are of those energies' mean size.", "method": "Plane-wave PAW DFT in our DFT code. rev-vdW-DF2 made the structures and vibrations, from starts that learned potentials proposed, and r²SCAN+rVV10, optB88-vdW and RPBE are single points on those structures. optB88-vdW is close kin to rev-vdW-DF2, so their agreement shows little, and RPBE has no dispersion, so it binds large fragments too weakly. A star marks what is adsorbed. Each fragment is alone in its cell on a clean face, where a film that grows is crowded and rough. Energies are electronic, with no zero-point energy unless they say so. The slab is Al32Ni32, with its lowest 32 atoms held, in a cell of 0.94 nm² by 25 Å, with a dipole correction. Its k-mesh is 2×2 shifted for structures and 3×3 for energies, which are extrapolated from a Gaussian smearing of 0.2 eV. Each energy had a search for lower electronic states. rev-vdW-DF2's also tested for a magnet, and the other methods have spin only where it found one. Wavenumbers are with the slab held still, so by the reduced mass the stretch of a bond to one of its atoms is too low, by up to about half where that atom is much the lighter. Reactants and products are each at their lowest found, and apart, from runs that aren't among those timed here. Atoms count as bonded within 1.22 times the sum of their covalent radii plus 0.1 Å, and hollows of different stacking aren't told apart.", "search": "The learned potential PET-MAD began 18 scans and 40 guesses with the bonds half made, and refined the lowest, which it also tried at 24 other places. Another learned potential climbed from 32 copies of the lowest tops. DFT tried 3 of the lowest paths, and a lower one may exist. Moves between sites and conformers are taken to be faster than the step. One calculator jumped between all these structures, which is the likely cause of any warning on its trajectory's energy.", "known_errors": ["Against 15 barriers of small molecules on Ru, Rh, Ir and NiAl, derived from measurements (three are those of functionals that match molecular beams, one of them RPBE), the mean absolute error was 0.41 eV (46% of the mean size) in rev-vdW-DF2, 0.50 (55%) in r²SCAN+rVV10, 0.35 (39%) in optB88-vdW and 0.16 (18%) in RPBE. On average rev-vdW-DF2 put the 7 from the gas 0.56 eV (77%) too low, the 5 splittings on the surface 0.29 eV (31%) too low and the 3 recombinations 0.28 eV (22%) too high. In rev-vdW-DF2, 29 differences between them of over 0.2 eV (0.87 on average) were 58% off, and 86% had the right sign. So rev-vdW-DF2 missed our pass mark (0.2 eV and 25%, with differences under 50% off and 85% right in sign). RPBE met it. Trends between faces are barely tested. No measured case had a halogen, a precursor or a large ligand, or was on Mo or a silicide.", "A random 162 steps were searched again on PET-MAD alone, about three times as hard and from another seed. In rev-vdW-DF2 its top was over 0.1 eV lower (about 14% of a typical barrier) in 24, and that much higher in 11. Only 10 of the lower ones were converged saddles that lead to the products, and those were at most 0.5 eV lower.", "As a test of the program alone, VASP made r²SCAN+rVV10 single points on the same structures for 1099 steps of smaller fragments without spin. Its barriers differed from our DFT code's by a mean 0.004 eV (0.6% of their mean size), and by at most 0.03."], "outcome": "The top is a saddle that was converged on DFT's forces, with a negative curvature along its mode. DFT relaxations from its two sides gave the structures before and after it. Those could stop at 0.05 eV/Å, so either may be a shelf and no true minimum.", "top_above_the_reactants_eV": {"rev-vdW-DF2": 1.19, "r²SCAN+rVV10": 1.45, "optB88-vdW": 1.07, "RPBE": 1.22, "range": "0.38 eV, 31% of their mean size (0.38 eV without RPBE)"}, "reaction_energy_eV": {"rev-vdW-DF2": 1.07, "r²SCAN+rVV10": 1.27, "optB88-vdW": 0.94, "RPBE": 1.09, "range": "0.33 eV, 30% of their mean size (0.33 eV without RPBE)", "signs": "agree"}, "rates": {"about": "By transition-state theory, at kT/h over the highest in free energy of the top and the two sides, with no tunnelling, diffusion or count of equivalent paths. Where two fragments meet, a constant is per site, and is to be multiplied by both coverages. The adsorbate's atoms vibrate harmonically on a rigid slab, with imaginary modes and those under 50 cm⁻¹ raised to that, which understates the entropy of what is loosely bound.", "°C": [200, 300, 400], "forward": {"rev-vdW-DF2_zero_point_change_to_the_top_eV": -0.15, "rev-vdW-DF2_prefactor_over_the_top_at_300_°C_per_s": "6.9e+11", "log10_rate_constant_per_s": {"rev-vdW-DF2": [0.8, 2.7, 4.1], "r²SCAN+rVV10": [-2.0, 0.4, 2.1], "optB88-vdW": [2.0, 3.7, 4.9], "RPBE": [0.5, 2.5, 3.9], "range": [4.0, 3.3, 2.8], "range_without_RPBE": [4.0, 3.3, 2.8]}}, "backward": {"rev-vdW-DF2_zero_point_change_to_the_top_eV": 0.06, "rev-vdW-DF2_prefactor_over_the_top_at_300_°C_per_s": "3.6e+11", "log10_rate_constant_per_s": {"rev-vdW-DF2": [9.7, 10.0, 10.1], "r²SCAN+rVV10": [9.1, 9.5, 9.7], "optB88-vdW": [9.6, 9.8, 10.0], "RPBE": [9.6, 9.9, 10.1], "range": [0.6, 0.5, 0.4], "range_without_RPBE": [0.6, 0.5, 0.4]}}}, "in_rev-vdW-DF2": {"apart": {"H2O*": "O to 1 Al", "I*": "I to 2 Al and 2 Ni", "HI*": "H to 1 Ni", "OH*": "O to 2 Al"}, "along_the_path": {"before": {"eV_against_the_top_on_the_structures_mesh": -1.09, "parting_O1–H2_Å": 0.99, "forming_H2–I4_Å": 2.53, "bonded": "O to 1 Al; I to 2 Al and 1 Ni"}, "top": {"eV_against_the_top_on_the_structures_mesh": 0.0, "parting_O1–H2_Å": 1.56, "forming_H2–I4_Å": 1.74, "bonded": "O to 2 Al"}, "after": {"eV_against_the_top_on_the_structures_mesh": -0.03, "parting_O1–H2_Å": 1.97, "forming_H2–I4_Å": 1.65, "bonded": "O to 2 Al"}}, "at_the_top": {"bonds_to_the_slab_Å": {"O1–Al(s)": [2.04, 2.06]}, "own_bonds_Å": {"O1–H3": 0.98, "H2–I4": 1.74}, "bader_charge_e": -0.85, "bader_charges_e": {"O1": -1.4, "H2": 0.18, "H3": 0.56, "I4": -0.19}, "work_function_eV": {"clean": 4.89, "with_it": 4.68}, "largest_move_of_a_slab_atom_Å": 0.15, "wavenumbers_cm-1": "141i 11 37 91 137 296 537 639 708 810 1189 3503", "structure_Å": "O1 0.00 0.00 1.59; H2 1.03 -0.84 2.40; H3 -0.65 0.45 2.18; I4 2.26 -1.86 3.08; Al(s) 0.80 1.18 0.11; Al(s) -0.82 -1.10 0.09"}}, "run_times": ["a search for a fragment's poses with the learned potential PET-MAD (67 atoms): 101 s on 16 vCPUs (AMD EPYC).", "a search for a step's saddles with the learned potential PET-MAD (68 atoms): 1,805 s on 16 vCPUs (AMD EPYC).", "rev-vdW-DF2 search for a saddle and its ends in our DFT code, with the learned potential PET-MAD choosing the steps, 2 runs (68 atoms): 280 to 1,654 s each on 16 vCPUs (AMD EPYC).", "rev-vdW-DF2 relaxation of a slab in our DFT code (64 atoms): 23 s on 16 vCPUs (AMD EPYC).", "rev-vdW-DF2 single point on a slab in our DFT code, with a search for lower electronic states, 3 runs (64 to 68 atoms): 12 to 166 s each on 16 vCPUs (AMD EPYC).", "r²SCAN+rVV10 single point on a slab in our DFT code, with a search for lower electronic states, 2 runs (64 to 68 atoms): 68 to 82 s each on 16 vCPUs (AMD EPYC).", "optB88-vdW single point on a slab in our DFT code, with a search for lower electronic states, 2 runs (64 to 68 atoms): 25 s each on 16 vCPUs (AMD EPYC).", "RPBE single point on a slab in our DFT code, with a search for lower electronic states, 2 runs (64 to 68 atoms): 17 to 21 s each on 16 vCPUs (AMD EPYC).", "searches for saddles and their ends with a learned potential, and not DFT (68 atoms): 40 s on one shared H100.", "rev-vdW-DF2 force constants of an adsorbate by finite differences in our DFT code (68 atoms): 210 s on 16 vCPUs (AMD EPYC)."]}